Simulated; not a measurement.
{"formula": "Fe3GaGe2", "space_group": "P6/mmm", "property": "thermal expansion", "method": {"name": "the quasi-harmonic approximation to first order (Grüneisen's relation), by finite displacements in r²SCAN", "program": "The DFT code for the forces and stresses, with our own scripts for the phonons and their sums", "known_error": "In our test of r²SCAN on 24 metals, mostly elements, the mean coefficient near 300 K was typically 10% from the measured one, and nine in ten were within 27%, while along an axis r²SCAN and PBEsol differed by up to 7 × 10⁻⁶/K in seven metals, and by 17 in a layered one."}, "notes": ["The phonons are frozen waves at 2 special wavevectors, in supercells of up to 24 atoms, with the crystal pulled and pushed by up to 0.8%.", "The modes and the stiffness are kept as at 0 K, so above 300 K a real crystal's coefficient usually rises further than these do.", "The full quasi-harmonic approximation, which lets the crystal soften as it swells, is no surer than the first order. Here the full approximation takes each frequency as a straight line in the strain. In our test on seven cubic crystals, a fifth to a third of its rise over the first-order value came from that simplification.", "In our test, a finer set of wavevectors typically moved the Grüneisen parameter of a group of modes by under 0.1, but by up to 0.4, and its mean frequency by up to 6%.", "The listed modes are at the volume of 0 K, and their Grüneisen parameters are for pressure from all sides. A single mode's is less sure than a group's, above all at a low frequency.", "In a metal the axes are much less sure than their mean.", "Left out are defects, melting and other changes of phase, and any anharmonicity beyond the modes' shift with strain.", "The spins are held in their order of 0 K at every temperature, so the change of volume as that order is lost, as in Invar, is left out too, as is their heat capacity.", "Heat's excitation of an ion's low-lying d or f levels isn't calculated, so where such levels are unequally filled the axes can be far off.", "In our test of r²SCAN on magnetic metals, the mean coefficient was 1% too high for Fe, 18% too high for Co, 19% too low for Ni (against values from memory), and 2.4 times the measured one for Cr, which is near its Néel point.", "A mean coefficient is over the directions, and at one temperature unless a range is named. The bulk moduli are Reuss's bound. Those at 0 and 300 K are the static lattice's at those temperatures' volumes, so they have only the softening that comes from swelling. The modes are grouped by frequency, and their Grüneisen parameters are weighted by heat capacity. Those, the thermal pressures and any compliances are at the volume of 0 K with zero-point motion, and the mean coefficient is the thermal pressure over three times the modulus there.", "Wavevectors q are in the reciprocal axes of the conventional cell.", "The remaining notes are on the crystal's structure and ground state.", "r²SCAN puts the magnetic metals Cr, Fe and Co too low in energy beside many of their compounds, so one that has been made can seem unstable, most of all where that element is among its competing phases.", "r²SCAN can give a metal moments that are too large, or that the real one lacks, and can choose the wrong order."], "values": {"mean_linear_expansion_at_300_K_1e-6_per_K": 11.3, "expansion_by_axis_at_300_K_1e-6_per_K": {"a": 11.9, "b": 11.9, "c": 10.3}, "thermal_pressure_by_axis_at_300_K_MPa_per_K": {"a": 4.4, "b": 4.4, "c": 3.8}, "compliances_at_0_K_per_TPa": {"S11 + S12": 3.22, "S13": -0.61, "S33": 4.13}, "mean_linear_expansion_by_temperature_1e-6_per_K": {"100 K": 6.3, "200 K": 10.2, "300 K": 11.3, "400 K": 11.8, "500 K": 12.1, "700 K": 12.4, "1000 K": 12.6, "1300 K": 12.8}, "mean_linear_expansion_from_300_to_1000_K_1e-6_per_K": 12.2, "fully_quasi_harmonic_expansion_at_300_K_1e-6_per_K": 12.0, "electrons_part_of_expansion_1e-6_per_K": 0.1, "mean_gruneisen_parameter_at_300_K": 1.59, "mean_frequency_by_third_of_the_modes_cm-1": {"lowest": 116, "middle": 201, "highest": 278}, "gruneisen_parameter_by_third_of_the_modes": {"lowest": 1.2, "middle": 1.8, "highest": 1.8}, "part_of_mean_expansion_by_third_of_the_modes_1e-6_per_K": {"lowest": 3.1, "middle": 4.2, "highest": 4.0}, "thermal_pressure_at_300_K_MPa_per_K": 4.2, "zero_point_swelling_percent_of_volume": 0.55, "volume_at_300_K_Å3_per_atom": 14.71, "density_at_300_K_g_per_cm3": 7.2, "static_bulk_modulus_GPa": 126, "bulk_modulus_at_0_K_GPa": 123, "bulk_modulus_at_300_K_GPa": 120, "heat_capacity_at_constant_pressure_at_300_K_J_per_K_mol_atoms": 23.6, "specific_heat_at_300_K_J_per_g_K": 0.37, "electrons_part_of_heat_capacity_J_per_K_mol_atoms": 0.2, "calculated_wavevectors": [{"at": "q = (0, 0, 1/4)", "percent_of_zone": 25.0, "modes_as_cm-1_and_gruneisen_parameter": [[55, 1.7], [55, 1.7], [100, 1.1], [128, 1.1], [128, 1.1], [145, 1.3], [151, 1.5], [151, 1.5], [198, 1.99], [198, 1.99], [218, 1.46], [252, 1.81], [252, 1.81], [266, 1.05], [292, 2.1], [300, 2.42], [301, 1.7], [301, 1.7]]}, {"at": "q = (1/2, 0, 1/4)", "percent_of_zone": 75.0, "modes_as_cm-1_and_gruneisen_parameter": [[92, 0.5], [98, 1.4], [115, 1.0], [134, 1.2], [136, 1.8], [151, 1.1], [159, 2.0], [190, 1.85], [191, 1.69], [199, 1.75], [241, 2.05], [243, 1.66], [244, 1.81], [251, 1.74], [262, 1.6], [292, 1.98], [297, 1.52], [304, 2.12]]}]}, "structure": {"cell": {"a": 4.986, "c": 4.05}, "sites": [["Fe", "3f", 0.5, 0, 0], ["Ga", "1a", 0, 0, 0], ["Ge", "2d", "1/3", "2/3", 0.5]], "relaxed_in": "r²SCAN", "starting_structure": "a calculated one, made by putting other elements into a structure from the Materials Project or the Crystallography Open Database and relaxing it with the learned potential PET-OMat"}, "ground_state": {"method": "r²SCAN", "program": "dft", "energy_above_hull_meV_per_atom": 1, "magnetic_order": "antiferromagnetic"}, "notes_on_the_results": {"notes": ["The wavevectors were chosen by the learned potential PET-OMat, which gives 12.3 × 10⁻⁶/K for the mean coefficient at 300 K, on a structure that the potential relaxed and DFT didn't. In our tests such a set typically missed a denser one's mean coefficient by 1%, and one time in ten by 4%, and an axis by three times as much.", "No mode at these wavevectors has a negative Grüneisen parameter.", "In DFT the crystal has no imaginary mode at the wavevectors that were calculated for these numbers, near the volume that zero-point motion gives it. The electrons are smeared by 0.25 eV, which can hide an instability that comes from states near the Fermi level. The crystal is stable throughout the zone in the learned potential PET-OMat, on a structure that the potential relaxed and DFT didn't.", "A separate calculation of its harmonic spectrum, by frozen waves, found no imaginary mode at its own wavevectors."]}, "run_times": {"this_property": ["The learned potential PET-OMat, relaxation, and quasi-harmonic phonons in supercells (6-atom unit cell): 29 s on 4 vCPUs (AMD EPYC).", "r²SCAN single point, 5 runs (12 atoms, 600 k-points, spin-polarised): 28 to 56 s each on 4 vCPUs, summing to 3.4 min.", "r²SCAN single point (12 atoms, 600 k-points, spin-polarised): 3 s on one H100 GPU.", "r²SCAN single point, 24 runs (spin-polarised): from 9 s (12 atoms, 600 k-points) to 3.9 min (24 atoms, 96 k-points) on 16 vCPUs, summing to 42 min.", "Together these used 11 vCPU-hours and 3 s of an H100."]}}